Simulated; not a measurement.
{"formula": "Co2Mn0.25Ti0.75Sn", "space_group": "Fm-3m", "property": "random alloy", "of": {"alloy": "Co2Mn1-xTixSn", "x": 0.75}, "method": {"name": "r²SCAN on a special quasirandom cell of 64 atoms, at 0 K and without the entropy of mixing", "program": "The DFT code, and icet 4.0 for the arrangement", "known_error": "We have no test on such alloys, and in our tests on eight alloys of two metals, the mixing energy missed the measured or fitted one by 17 meV per atom on average, and by 48 in Cu–Au."}, "notes": ["In our tests on metals, r²SCAN made strong magnets' moments 14% too large on average, and gave moments to many that have no magnetic order, which can also shift a mixing energy.", "The cell holds only 4 Mn atoms, so it is a rough stand-in for a random alloy.", "The distances are means over each shared site's 8 nearest atoms.", "r²SCAN puts the magnetic metals Cr, Fe and Co too low in energy beside many of their compounds, so one that has been made can seem unstable, most of all where that element is among its competing phases. In our tests, the formation energies of CoSb, Co₂P, Zr₂Co, HfCo₂, FeGe, FeSi and Cr₃Si lay about 0.1 to 0.2 eV per atom above measured ones, but those of Pt's alloys with Cr or Fe (CrPt₃, FePt, FePt₃ and Fe₃Pt) lay about as far below. r²SCAN puts grey tin, the reference for Sn, about 0.1 eV per atom too far below white tin, the metal (against the real difference in Mehl et al., arXiv:2010.07168). So a metal's formation energy can be about 0.1 eV too high for each Sn atom, as our fit to measured intermetallics also finds, with a wide scatter. That changes its energy above the hull only where elemental Sn is a competing phase."], "values": {"mixing_energy_meV_per_atom": 2.6, "interaction_parameter_eV_per_shared_site": 0.055, "formation_energy_eV_per_atom": -0.31, "net_spin_moment_μB_per_atom": 0.69, "mean_sizes_of_spin_moments_in_atomic_spheres_μB": {"Co": 1.18, "Ti": 0.29, "Mn": 3.61}, "density_g_per_cm3": 8.65, "volume_Å3_per_atom": 13.74, "volume_above_vegards_law_percent": 0.2, "mean_nearest_neighbour_distances_Å": {"Co–Mn": 2.63, "Co–Ti": 2.61}}, "structure": {"cell": {"a": 6.035}, "sites": [["Co", "8c", 0.25, 0.25, 0.25], [{"Mn": 0.25, "Ti": 0.75}, "4a", 0, 0, 0], ["Sn", "4b", 0.5, 0.5, 0.5]], "relaxed_in": "r²SCAN", "starting_structure": "one between the relaxed Co2MnSn and Co2TiSn, both begun in the structure of Co2MnSn, which is a measured one from the Crystallography Open Database"}, "ground_state": {"method": "r²SCAN", "program": "dft", "energy_above_hull_meV_per_atom": 3}, "notes_on_the_results": {"notes": ["The mixing energy takes the end members on the cell's own k-points, and would be 2.5 meV per atom with them on their usual meshes. In our tests on small cells of metals, the k-points left errors of up to 4 meV per atom in the mixing energy.", "The cell's spins were started in the ferromagnetic order that was found for Co2TiSn, but any on Mn as they lie in Co2MnSn. No other start was tried, so a lower state may exist, and a real alloy's spins may be disordered. The mixing energy is taken from each end member's own lowest state, which for Co2MnSn is ferromagnetic.", "Of its spins, 12 of the 12 on Ti ended against the net moment, and none had turned over.", "The structure is the supercell's average, in Co2MnSn's symmetry, and the atoms lie up to 0.03 Å from its sites. A learned potential took the relaxation's first steps, and DFT finished it.", "The formation energy is relative to ferromagnetic fcc Co (lower in r²SCAN than its usual form), ω-Ti (lower in r²SCAN than its usual form), antiferromagnetic δ-Mn (lower in r²SCAN than its usual form) and grey Sn."]}, "run_times": {"this_property": ["r²SCAN single point, 10 runs (spin-polarised): from 4 s (4 atoms, 6×6×6 k-mesh) to 51 s (8 atoms, 864 k-points) on 4 vCPUs, summing to 3.0 min.", "r²SCAN relaxation, 4 runs (spin-polarised): from 6 s (4 atoms, 9×9×9 k-mesh, 4 steps) to 2.0 min (8 atoms, 392 k-points, 9 steps) on 4 vCPUs, summing to 2.9 min.", "r²SCAN relaxation (16 atoms, 200 k-points, spin-polarised, 5 steps): 18 s on 16 vCPUs (AMD EPYC).", "r²SCAN single point, 2 runs (spin-polarised, light settings): 29 s (4 atoms, 1,024 k-points) and 2.6 min (8 atoms, 512 k-points) on 4 vCPUs (Intel Xeon).", "r²SCAN single point with band energies (4 atoms, 16×16×16 k-mesh, bands at 145 k-points, spin-polarised): 16 s on 4 vCPUs (Intel Xeon 6975P-C).", "r²SCAN single point with density of states (4 atoms, 14×14×14 k-mesh, spin-polarised): 5 s on 16 vCPUs (AMD EPYC).", "r²SCAN+SOC single point with density of states (4 atoms, 14×14×14 k-mesh): 2.7 min on 4 vCPUs (AMD EPYC 9R45).", "The learned potential PET-OMat, first guess at the structure, which DFT may not use (4 atoms): 10 s on 4 vCPUs (AMD EPYC).", "r²SCAN single point, 11 runs: from 4 s (4 atoms, 6×6×6 k-mesh, spin-polarised) to 29 s (8 atoms, 768 k-points, spin-polarised) on 4 vCPUs (AMD EPYC), summing to 2.0 min.", "r²SCAN single point, 4 runs (spin-polarised): from 11 s (8 atoms, 864 k-points) to 9.6 min (64 atoms, 5×5×5 k-mesh) on 16 vCPUs (AMD EPYC), summing to 10 min.", "r²SCAN relaxation (4 atoms, 9×9×9 k-mesh, spin-polarised, 4 steps): 9 s on 4 vCPUs (AMD EPYC).", "r²SCAN relaxation, 6 runs (spin-polarised): from 10 s (4 atoms, 16×16×16 k-mesh, 4 steps) to 6.5 min (64 atoms, 48 k-points, 4 steps) on 16 vCPUs (AMD EPYC), summing to 7.8 min.", "r²SCAN single point with band energies, 3 runs (4 atoms, 16×16×16 k-mesh, spin-polarised): from 16 s (bands at 6 k-points) to 18 s (bands at 132 k-points) on 4 vCPUs (AMD EPYC), summing to 51 s.", "The learned potential PET-OMat, relaxations of the shaken end members, with the choice of their supercell (64 atoms): 26 s on 4 vCPUs (AMD EPYC).", "icet and the learned potential PET-OMat, search for a special quasirandom structure, and its relaxation to start DFT from (64 atoms): 26 s on 4 vCPUs (AMD EPYC).", "Together these used 6.0 vCPU-hours.", "Of these, the runs added for a random alloy's supercell (methods run: r²SCAN, a learned potential) used 5.8 vCPU-hours.", "A calculation may also rest on runs that weren't added for it.", "Its runs, timed or not, include those on its pure end members."]}}